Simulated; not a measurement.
{"formula": "CaMg2As2", "space_group": "P-3m1", "property": "shifts of the vibrations at Γ with pressure", "method": {"name": "harmonic modes at Γ, from force constants by perturbation theory in r²SCAN, in cells with 2% less and more volume, with the shape and atoms relaxed", "program": "Our DFT code, with our own scripts for the modes and their slopes", "known_error": "In our tests on 14 insulators without moments, half of 62 measured slopes, all under 10 cm⁻¹ per GPa, were met within 0.4, and nine in ten within 1.1."}, "notes": ["A Grüneisen parameter is −d ln ν/d ln V, and a slope is that times the frequency over the bulk modulus, both at zero pressure and 0 K.", "In our tests, two codes' Grüneisen parameters differed by up to 0.15 for lines above 170 cm⁻¹, and mostly by up to 0.4 for those from 90 to 150, and none under 90 was compared. For a line near 90 cm⁻¹ that pressure softens fast, they were −5.9 and −4.4.", "Polar modes are taken at their transverse frequencies.", "The remaining notes are on the crystal's structure and ground state.", "The gap in r²SCAN is typically 20 to 30% too narrow, by our tests."], "structure": {"cell": {"a": 4.347, "c": 7.117}, "sites": [["Ca", "1a", 0, 0, 0], ["Mg", "2d", "1/3", "2/3", 0.3662], ["As", "2d", "1/3", "2/3", 0.7492]], "relaxed_in": "r²SCAN", "starting_structure": "a measured one from the Crystallography Open Database"}, "values": {"highest_mode_slope_cm-1_per_GPa": 4.5, "highest_mode_gruneisen_parameter": 0.86, "least_gruneisen_parameter_of_modes_from_50_cm-1": 0.86, "modes": [{"frequency_cm-1": 114, "symmetry": "Eg", "allowed_in": "Raman", "gruneisen_parameter": 1.1, "slope_cm-1_per_GPa": 2.3, "kinetic_energy_and_motion": "As 86%"}, {"frequency_cm-1": 152, "symmetry": "Eu", "allowed_in": "infrared", "gruneisen_parameter": 2.5, "slope_cm-1_per_GPa": 7.0, "kinetic_energy_and_motion": "Ca 83%"}, {"frequency_cm-1": 170, "symmetry": "A1g", "allowed_in": "Raman", "gruneisen_parameter": 1.02, "slope_cm-1_per_GPa": 3.2, "kinetic_energy_and_motion": "As 100%"}, {"frequency_cm-1": 178, "symmetry": "A2u", "allowed_in": "infrared", "gruneisen_parameter": 2.08, "slope_cm-1_per_GPa": 6.8, "kinetic_energy_and_motion": "Ca 58%, As 32%"}, {"frequency_cm-1": 250, "symmetry": "A1g", "allowed_in": "Raman", "gruneisen_parameter": 1.25, "slope_cm-1_per_GPa": 5.7, "kinetic_energy_and_motion": "Mg 100%; stretches Mg–As"}, {"frequency_cm-1": 262, "symmetry": "Eu", "allowed_in": "infrared", "gruneisen_parameter": 1.3, "slope_cm-1_per_GPa": 6.2, "kinetic_energy_and_motion": "Mg 75%, As 25%; stretches Mg–As"}, {"frequency_cm-1": 281, "symmetry": "Eg", "allowed_in": "Raman", "gruneisen_parameter": 1.33, "slope_cm-1_per_GPa": 6.9, "kinetic_energy_and_motion": "Mg 86%; stretches Mg–As"}, {"frequency_cm-1": 282, "symmetry": "A2u", "allowed_in": "infrared", "gruneisen_parameter": 0.86, "slope_cm-1_per_GPa": 4.5, "kinetic_energy_and_motion": "Mg 70%, Ca 25%; stretches Mg–As"}], "bulk_modulus_GPa": 55, "percent_change_of_axes_for_1_percent_of_volume": {"a": 0.3, "c": 0.4}}, "ground_state": {"method": "r²SCAN", "program": "our DFT code", "energy_above_hull_meV_per_atom": 0, "magnetic_order": "none"}, "repeats": [{"of": "the vibrations' shifts with pressure", "report": ["The three cells' force constants were calculated again, by displacements in VASP with r²SCAN, which gives a Grüneisen parameter of 1.35 at 280 cm⁻¹ and 0.90 at 281 cm⁻¹. The strained cells and the bulk modulus are the first calculation's, and weren't repeated."]}], "notes_on_the_results": {"notes": ["A separate calculation of its harmonic spectrum, by frozen waves, found no imaginary mode at its own wavevectors."]}, "run_times": {"this_property": ["Our DFT code, r²SCAN relaxation in a fixed cell, 5 runs (5 atoms, 450 k-points): from 10 s (1 step) to 14 s (2 steps) on 4 vCPUs (AMD EPYC), summing to 64 s.", "Our DFT code, r²SCAN DFPT Γ-point phonons with their ground state (5 atoms, 144 k-points): 27 s on 4 vCPUs (AMD EPYC).", "Our DFT code, r²SCAN DFPT Γ-point phonons with their ground state, 2 runs (5 atoms, 144 k-points): 12 to 13 s each on 16 vCPUs (AMD EPYC).", "Together these used 13 vCPU-minutes."]}}